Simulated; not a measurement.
{"material": "amorphous SiO₂/largely crystalline HfO₂ with an oxide layer of 75% Pa and 25% Nb", "family": "dipole layers between amorphous silica and largely crystalline hafnia", "design": {"dopant": "Nb", "codopant": "Pa", "share": 75}, "added_cations_1e14_per_cm2": {"Nb": 1.81, "Pa": 5.44}, "method": "Learned potentials made this structure. NEP89 quenched the two films, and PET-MAD relaxed them, and then, with every mass set to 25 u, melted the middle of the stack at 5000 K, held it at 3200 K for 4.5 ps, cooled it to 1400 K in 9 ps and then to 100 K, and relaxed it. r²SCAN at 500 eV (PAW, Γ point, dipole correction) then relaxed it for up to 12 steps, towards 0.12 eV/Å. Atoms tagged 0 stayed where the potentials put them, and those tagged 2 moved as one body. The undoped stacks' and crystalline oxides' values were calculated beforehand in the DFT code, with the same PAW files. A threshold shift is the vacuum step of a blank, which is the same stack with a layer of HfO₂, less this stack's.", "check_against_measurements": "This method missed its check: for six elements, differences between mean shifts were 0.32 V off, where 0.25 was allowed and predicting no change gives 0.44. That supports a large change's direction, and not its size. The other quantities are unchecked. No measured shift was compared for Nb. No measured shift was compared for Pa.", "limits": "There is no silicon channel, gate metal or fixed charge, and the layer was put at the interface by hand. The potentials have no explicit long-range electrostatics. PET-MAD's energies favour large dipoles more than r²SCAN's do, so it probably exaggerates differences between layers. The slab's free faces can set its gap. The melt's height is fixed by an assumed volume for each oxide, which the added thickness mostly repeats.", "note": "This is one small glass. Its step scatters from glass to glass by 0.6 to 1.2 V, depending on the layer, so only the mean of many is a prediction. A state's shares are as the DFT code divides it among the atoms, and another division would give other shares.", "zero_of_the_shifts": "The blank only adds HfO₂ to HfO₂, which should shift nothing, yet its vacuum step lies 0.26 ± 0.05 V from that of the stack with no layer, for an unknown cause. So the zero of these shifts is unsure by about that much, and those from the blank were mostly more negative than the measured ones. This layer's mean shift is negative from the blank and positive from the stack with no layer, so the calculation doesn't show which way it moves a threshold.", "threshold_shift_of_all_cells_V": {"mean": -0.155, "standard_error": 0.06, "cells": 128, "mean_from_the_stack_with_no_layer": 0.11}, "r2SCAN": {"vacuum_step_hafnia_less_silica_eV": -1.371, "slab_gap_eV": 2.21, "highest_filled_state_shares": {"O": 0.94, "Si": 0.04, "Hf": 0.0, "Pa": 0.02, "Nb": 0.0}, "lowest_empty_state_shares": {"O": 0.11, "Si": 0.0, "Hf": 0.0, "Pa": 0.88, "Nb": 0.01}, "threshold_shift_V": 0.917, "largest_force_left_eV_per_angstrom": 0.263, "dopants": {"Nb": {"effective_coordination_number": 4.59, "oxygen_bond_angstrom": 1.903, "share_of_its_oxygens_on_Si": 0.3, "share_of_its_oxygens_on_Hf": 0.5}, "Pa": {"effective_coordination_number": 5.66, "oxygen_bond_angstrom": 2.18, "share_of_its_oxygens_on_Si": 0.19, "share_of_its_oxygens_on_Hf": 0.59}}, "Si_O_Si_bridges": 44, "oxygens_on_one_Si": 9, "O_O_bonds": 0}, "structure_from_the_learned_potentials": {"cell_angstrom": [10.5, 10.5, 30.0], "elements": "O O Si Si Si O O O Si O O Si O O Si O Si O Si Si O O O O O Si O Si O O O O Si O Si Si O O Si O O O O Si O O O O O O Si O O Si O O O O O O Si O Si O Si Si O O O Si Si O O O O O O O Hf O O Hf O Hf O Hf Hf O Hf O Hf Hf O O Hf O O O Hf O O O O O O Hf O O Hf O O Hf O O Hf O Hf O Hf O Hf Hf Hf O Hf O Hf O O O Hf O O O O O O O O O Hf O O Hf Pa O Pa O O Nb O O Nb O O O O O Pa O O Pa O Pa O O O O O O Pa O", "tags": "1110001110011001101110100001111000000010001001111010111100111110101110002211112111212211122112112221222112211121111121111221221112121211221111121111111111111111111111111111", "positions_angstrom": [[5.504, 0.002, 10.954], [9.734, 0.664, 10.515], [0.832, 5.974, 11.057], [5.177, 0.056, 6.834], [10.236, 8.836, 7.22], [8.065, 0.122, 8.533], [4.835, 6.256, 12.543], [2.365, 10.419, 10.459], [6.452, 5.921, 12.654], [1.141, 4.42, 7.613], [4.697, 5.555, 5.653], [1.336, 3.05, 11.81], [0.579, 1.889, 12.729], [2.021, 5.082, 5.248], [1.091, 3.98, 6.047], [3.469, 0.344, 15.887], [5.245, 0.68, 12.394], [6.965, 6.523, 6.796], [9.093, 10.025, 9.617], [4.702, 4.924, 9.393], [1.148, 6.244, 9.485], [5.476, 10.496, 8.397], [8.247, 6.755, 9.231], [4.266, 1.364, 6.435], [8.49, 2.088, 6.804], [3.159, 6.142, 5.779], [2.283, 10.496, 5.463], [5.475, 1.007, 9.662], [0.517, 4.447, 11.508], [1.632, 2.419, 10.342], [4.409, 6.469, 9.948], [9.384, 10.019, 6.424], [2.674, 8.983, 5.977], [4.204, 9.258, 6.554], [2.622, 1.268, 6.447], [8.585, 3.684, 6.46], [8.774, 4.814, 7.641], [2.877, 6.382, 7.366], [2.505, 1.288, 9.585], [6.706, 0.15, 6.227], [2.934, 7.616, 5.095], [1.292, 8.655, 6.808], [1.587, 9.272, 12.758], [8.154, 0.487, 6.955], [1.854, 2.555, 5.868], [8.379, 8.958, 10.622], [3.156, 4.487, 9.142], [6.825, 4.39, 12.486], [5.445, 4.203, 10.573], [9.471, 7.399, 7.027], [6.438, 3.136, 11.41], [7.084, 4.106, 5.869], [7.288, 6.854, 11.626], [6.951, 0.485, 14.871], [6.569, 2.14, 9.957], [3.759, 8.461, 11.511], [10.009, 3.853, 5.614], [5.543, 4.683, 8.017], [3.689, 0.284, 12.806], [9.988, 6.874, 11.338], [8.508, 7.336, 10.717], [5.359, 2.267, 12.337], [2.81, 9.716, 11.841], [2.164, 1.002, 8.007], [3.83, 6.866, 11.414], [2.068, 5.464, 8.429], [8.419, 1.05, 14.611], [4.038, 1.768, 9.624], [7.957, 2.429, 11.89], [8.352, 6.4, 7.659], [6.032, 5.204, 6.543], [10.206, 9.215, 8.8], [9.322, 3.403, 23.26], [1.816, 10.264, 22.642], [4.117, 5.116, 17.63], [2.11, 8.647, 17.432], [2.574, 3.385, 12.809], [10.071, 8.826, 17.683], [3.259, 8.664, 23.09], [4.732, 8.781, 17.447], [7.644, 4.556, 21.249], [1.036, 10.402, 17.484], [9.901, 8.748, 24.905], [5.902, 3.747, 22.015], [1.847, 1.669, 24.567], [3.028, 1.627, 22.904], [5.008, 6.728, 17.006], [4.915, 5.805, 21.843], [3.743, 1.877, 19.571], [4.076, 3.446, 23.056], [8.634, 1.485, 23.056], [0.506, 0.249, 21.026], [4.828, 6.944, 19.274], [6.758, 4.82, 23.801], [5.941, 0.032, 21.93], [6.595, 9.697, 15.823], [9.713, 7.098, 23.019], [7.16, 7.81, 24.832], [5.884, 6.684, 23.88], [7.671, 9.01, 21.187], [9.827, 10.239, 22.765], [1.452, 3.62, 22.767], [1.928, 8.715, 24.72], [6.728, 2.202, 22.883], [10.416, 0.498, 19.096], [0.573, 6.99, 24.48], [1.67, 6.879, 22.782], [2.044, 1.715, 21.029], [6.093, 7.555, 20.841], [7.663, 3.599, 18.708], [1.84, 5.095, 24.79], [0.35, 8.667, 14.182], [6.978, 6.385, 14.123], [9.358, 9.396, 13.164], [8.837, 8.594, 19.469], [0.05, 8.782, 20.659], [8.667, 5.307, 23.021], [10.252, 3.712, 19.055], [0.924, 3.51, 20.703], [2.306, 5.17, 21.062], [1.027, 6.943, 20.801], [2.97, 5.24, 23.081], [0.459, 3.452, 24.461], [7.279, 1.135, 20.709], [8.33, 8.607, 23.427], [9.843, 1.487, 24.748], [3.463, 8.659, 19.184], [10.156, 5.187, 21.229], [8.784, 4.34, 15.178], [7.326, 10.4, 23.424], [3.774, 5.132, 19.553], [9.863, 5.278, 24.801], [7.608, 6.94, 19.56], [5.344, 8.455, 22.643], [7.352, 6.914, 22.443], [4.554, 1.432, 21.297], [3.889, 6.831, 24.142], [4.255, 0.088, 23.328], [2.711, 0.118, 18.927], [9.949, 1.915, 21.351], [8.713, 5.114, 19.567], [4.977, 3.628, 20.111], [1.348, 1.833, 16.731], [0.635, 10.337, 24.354], [10.282, 3.516, 16.745], [10.105, 6.777, 19.3], [9.012, 0.852, 12.531], [6.861, 6.251, 16.833], [3.465, 3.281, 15.239], [8.202, 6.026, 15.527], [4.085, 6.411, 15.286], [7.777, 9.991, 18.521], [5.085, 0.109, 16.754], [1.429, 6.924, 14.74], [2.28, 6.34, 11.804], [2.768, 8.328, 21.105], [2.483, 3.431, 19.237], [9.347, 5.559, 17.319], [0.624, 7.031, 17.241], [5.939, 1.503, 15.638], [5.251, 1.21, 18.297], [7.908, 1.543, 18.81], [6.409, 0.086, 13.359], [2.202, 1.766, 14.661], [0.772, 10.149, 15.396], [2.208, 6.816, 19.12], [0.904, 3.56, 14.803], [1.437, 5.128, 16.774], [9.068, 1.877, 17.032], [9.523, 7.385, 15.348], [2.582, 5.136, 14.697], [5.151, 9.339, 20.281]]}, "structure_after_r2SCAN": {"cell_angstrom": [10.5, 10.5, 30.0], "elements": "O O Si Si Si O O O Si O O Si O O Si O Si O Si Si O O O O O Si O Si O O O O Si O Si Si O O Si O O O O Si O O O O O O Si O O Si O O O O O O Si O Si O Si Si O O O Si Si O O O O O O O Hf O O Hf O Hf O Hf Hf O Hf O Hf Hf O O Hf O O O Hf O O O O O O Hf O O Hf O O Hf O O Hf O Hf O Hf O Hf Hf Hf O Hf O Hf O O O Hf O O O O O O O O O Hf O O Hf Pa O Pa O O Nb O O Nb O O O O O Pa O O Pa O Pa O O O O O O Pa O", "tags": "1110001110011001101110100001111000000010001001111010111100111110101110002211112111212211122112112221222112211121111121111221221112121211221111121111111111111111111111111111", "positions_angstrom": [[5.643, 0.058, 11.017], [9.631, 0.659, 10.591], [0.813, 5.996, 11.029], [5.177, 0.056, 6.834], [10.236, 8.836, 7.22], [8.065, 0.122, 8.533], [4.778, 6.255, 12.551], [2.31, 10.344, 10.48], [6.395, 5.96, 12.622], [1.141, 4.42, 7.613], [4.697, 5.555, 5.653], [1.196, 2.999, 11.74], [0.312, 2.077, 12.802], [2.021, 5.082, 5.248], [1.091, 3.98, 6.047], [3.497, 1.044, 15.744], [5.217, 0.755, 12.419], [6.965, 6.523, 6.796], [9.086, 10.018, 9.624], [4.683, 4.955, 9.379], [1.146, 6.266, 9.464], [5.476, 10.496, 8.397], [8.226, 6.737, 9.222], [4.266, 1.364, 6.435], [8.49, 2.088, 6.804], [3.159, 6.142, 5.779], [2.283, 10.496, 5.463], [5.484, 1.009, 9.676], [0.532, 4.45, 11.427], [1.512, 2.306, 10.32], [4.358, 6.49, 9.941], [9.384, 10.019, 6.424], [2.674, 8.983, 5.977], [4.204, 9.258, 6.554], [2.622, 1.268, 6.447], [8.585, 3.684, 6.46], [8.774, 4.814, 7.641], [2.877, 6.382, 7.366], [2.469, 1.212, 9.598], [6.706, 0.15, 6.227], [2.934, 7.616, 5.095], [1.292, 8.655, 6.808], [1.674, 9.262, 12.864], [8.154, 0.487, 6.955], [1.854, 2.555, 5.868], [8.351, 8.941, 10.596], [3.144, 4.476, 9.151], [6.796, 4.43, 12.512], [5.431, 4.281, 10.582], [9.471, 7.399, 7.027], [6.362, 3.186, 11.419], [7.084, 4.106, 5.869], [7.232, 6.868, 11.584], [6.903, 0.406, 15.058], [6.51, 2.215, 9.935], [3.791, 8.469, 11.529], [10.009, 3.853, 5.614], [5.543, 4.683, 8.017], [3.698, 0.296, 12.779], [9.944, 6.844, 11.32], [8.48, 7.325, 10.698], [5.249, 2.346, 12.326], [2.84, 9.713, 11.873], [2.164, 1.002, 8.007], [3.787, 6.872, 11.416], [2.068, 5.464, 8.429], [8.449, 0.644, 14.81], [3.999, 1.684, 9.712], [7.809, 2.39, 11.963], [8.352, 6.4, 7.659], [6.032, 5.204, 6.543], [10.206, 9.215, 8.8], [8.946, 4.135, 23.273], [1.44, 10.995, 22.654], [3.744, 6.009, 17.382], [1.597, 9.416, 17.583], [2.498, 3.137, 12.732], [9.562, 9.484, 17.617], [2.882, 9.396, 23.103], [4.285, 9.5, 17.59], [7.235, 5.298, 21.217], [0.486, 11.099, 17.491], [9.524, 9.479, 24.918], [5.493, 4.489, 22.004], [1.47, 2.4, 24.579], [2.651, 2.359, 22.916], [4.957, 7.622, 17.02], [4.583, 6.554, 21.957], [3.334, 2.571, 19.575], [3.7, 4.177, 23.069], [8.257, 2.216, 23.068], [0.133, 0.952, 21.045], [4.401, 7.596, 19.291], [6.381, 5.551, 23.814], [5.599, 0.77, 21.906], [6.109, 9.75, 15.916], [9.337, 7.829, 23.032], [6.783, 8.542, 24.844], [5.508, 7.415, 23.892], [7.244, 9.739, 21.169], [9.451, 10.97, 22.778], [1.075, 4.351, 22.78], [1.551, 9.447, 24.733], [6.368, 2.939, 22.827], [9.841, 1.078, 19.184], [0.197, 7.722, 24.493], [1.294, 7.611, 22.794], [1.686, 2.463, 21.044], [5.669, 8.24, 20.866], [7.284, 4.231, 18.643], [1.463, 5.826, 24.802], [0.396, 9.105, 14.304], [6.897, 6.538, 14.075], [9.484, 9.46, 13.01], [8.41, 9.327, 19.463], [-0.372, 9.466, 20.704], [8.29, 6.039, 23.034], [9.824, 4.344, 19.134], [0.525, 4.216, 20.745], [1.95, 5.883, 21.038], [0.578, 7.65, 20.864], [2.594, 5.972, 23.094], [0.082, 4.184, 24.474], [6.978, 1.821, 20.653], [7.953, 9.338, 23.439], [9.466, 2.218, 24.761], [2.994, 9.383, 19.249], [9.764, 5.909, 21.245], [8.717, 4.755, 15.302], [6.95, 11.132, 23.437], [3.248, 5.831, 19.381], [9.487, 6.009, 24.814], [7.172, 7.672, 19.525], [4.967, 9.187, 22.656], [6.987, 7.654, 22.45], [4.216, 2.208, 21.289], [3.512, 7.562, 24.154], [3.878, 0.819, 23.341], [2.2, 0.838, 19.048], [9.652, 2.647, 21.423], [8.297, 5.793, 19.544], [4.491, 4.448, 20.079], [1.192, 2.416, 16.758], [0.258, 11.068, 24.367], [10.15, 4.112, 16.847], [9.649, 7.496, 19.325], [8.861, 0.846, 12.581], [6.709, 6.843, 16.825], [3.447, 3.9, 15.267], [8.043, 6.458, 15.539], [4.144, 7.299, 15.284], [7.227, 10.663, 18.441], [4.881, 0.684, 16.843], [1.417, 7.594, 15.336], [2.227, 6.398, 11.8], [2.342, 9.029, 21.14], [2.052, 4.11, 19.142], [9.092, 6.113, 17.376], [0.218, 7.687, 17.351], [6.268, 1.674, 15.921], [4.85, 1.938, 18.297], [7.528, 2.196, 18.705], [6.345, 0.271, 13.498], [2.026, 2.37, 14.643], [0.688, 10.762, 15.333], [1.749, 7.517, 19.144], [0.97, 4.246, 14.915], [1.155, 5.709, 17.054], [9.056, 2.387, 17.082], [9.37, 7.809, 15.353], [2.681, 5.799, 15.327], [4.708, 10.039, 20.304]]}, "run_times": ["melt and quench of 2 cells with the learned potential PET-MAD, 64 runs (172 atoms): 2,257 to 5,533 s each on 4 vCPUs (AMD EPYC, Intel Xeon).", "r²SCAN relaxation, 128 runs (172 atoms): 308 to 2,374 s each on 16 vCPUs (AMD EPYC, Intel Xeon).", "HSE06 single point, 4 runs (172 atoms): 555 to 691 s each on 16 vCPUs (AMD EPYC)."]}